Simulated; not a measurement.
{"formula": "MnPd6Au2", "space_group": "C2/m", "property": "magnetic ground state among collinear orders", "method": {"name": "r²SCAN", "program": "dft", "known_error": "On metals of V to Ni other than oxides and halides in our tests, it told rightly whether a magnet has a net moment or is an antiferromagnet in 82 of 96, made strong magnets' net moments 14% too large on average, and gave moments to 13 of 22 that have no magnetic order. Its competing phases and elements may have used any of our builds. Put on one zero, their energies agreed within 0.13 meV per atom in nine of ten, but about one magnetic run in fifty ended in another state."}, "notes": ["The moments are spins alone, and a site's is that within a sphere whose radius is about 0.4 of its atom's shortest bond.", "A label such as Pd1 counts that element's sites, in the structure's order.", "The values with spin–orbit coupling rest on a further run, with no atom moved and the spins started along c. All the others leave it out.", "Moments that are too large can reverse the polarisation's sign, as they do in iron.", "In our tests r²SCAN made most magnetic metals' net moments too large, a few by over half. A weak moment can be several times too large, and even a large one may not be real."], "caution": "Some of these results are doubtful; see the notes after them.", "values": {"magnetic_order": "ferromagnetic", "kind_of_order_is_decided_in_this_method": true, "net_moment_μB_per_formula_unit": 5.45, "magnetisation_T": 0.46, "site_moments_μB": {"Mn": 4.24, "Pd1": 0.19, "Pd2": 0.18, "Pd3": 0.19, "Au": 0.04}, "spin_polarisation_at_fermi_level_percent": -30, "with_spin_orbit": {"sizes_of_spin_moments_μB": {"Mn": 4.23, "Pd": 0.18}, "net_spin_moment_μB_per_formula_unit": 5.43}, "without_it_on_the_same_k_points": {"sizes_of_spin_moments_μB": {"Mn": 4.24, "Pd": 0.19}, "net_spin_moment_μB_per_formula_unit": 5.51}, "list_of_orders": [{"order": "parallel spins", "energy_meV_per_magnetic_atom": 0}, {"order": "spins opposed in half of the Mn–Mn pairs at 3.96 Å, 1/4 at 4.84 Å and none at 8.36 Å", "energy_meV_per_magnetic_atom": 13.0}, {"order": "spins opposed in none of the Mn–Mn pairs at 3.96 Å, none at 4.84 Å and half at 8.36 Å", "energy_meV_per_magnetic_atom": 13.2}, {"order": "spins opposed in none of the Mn–Mn pairs at 3.96 Å, all at 4.84 Å and all at 8.36 Å", "energy_meV_per_magnetic_atom": 19.1}, {"order": "spins opposed in all of the Mn–Mn pairs at 3.96 Å, half at 4.84 Å and none at 8.36 Å", "energy_meV_per_magnetic_atom": 29}]}, "structure": {"cell": {"a": 8.816, "b": 3.968, "c": 8.354, "beta": 107.76}, "sites": [["Mn", "2a", 0, 0, 0], ["Pd", "4i", 0.0004, 0, 0.6688], ["Pd", "4i", 0.3341, 0, 0.1096], ["Pd", "4i", 0.3349, 0, 0.4447], ["Au", "4i", 0.3334, 0, 0.7782]], "relaxed_in": "r²SCAN", "starting_structure": "a calculated one from the Open Quantum Materials Database"}, "ground_state": {"method": "r²SCAN", "program": "dft", "energy_above_hull_meV_per_atom": 3}, "notes_on_the_results": {"notes": ["By their coarse meshes of k-points, the list's energies can be several meV off.", "The polarisation is averaged over about 0.1 eV, and is negative since it favours the minority spin.", "This is the lowest state found from nine collinear starts. The list's distances and energies, per Mn, are from rougher runs with fewer k-points, on the structure relaxed from parallel spins. With the full k-points, and relaxed only where that promised a gain, the best other state (spins opposed in none of the pairs at 3.96 Å, all at 4.84 Å and all at 8.36 Å) lies 21 meV per Mn higher. The list leaves out further states, from +22 up."]}}